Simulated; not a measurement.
{"molecule": "LaCl3(NMe3)", "what": "The cross section and rate for the ionisation of trichloro(trimethylamine)lanthanum by electrons, with its polarisability, in the gas", "formula": "C3H9Cl3LaN", "ligands": {"NMe3": "trimethylamine"}, "about": "Each species is calculated as one molecule in vacuum, in its lowest form found. Molecules are chosen to fill series, and some have never been made.", "series": ["The ions of MCl3(NMe3), in the gas", "The ions of LaCl3L (L neutral), in the gas"], "method": {"structure": "The lowest form found of the neutral, a singlet, from starts that the learned potential OrbMol-v2 proposed. It was relaxed in ωB97X-D3(BJ), in PySCF.", "cross_section": "The binary-encounter-Bethe (BEB) model of Kim and Rudd (Phys. Rev. A 50, 3954), a formula with no fitted constant, on the binding and kinetic energies of Hartree–Fock orbitals from PySCF 2.15.1. Those are in def2-TZVP. The level with the largest share (51%) of the orbital that ωB97X-D3(BJ)'s ion lacks is moved to ωB97M-V's vertical ionisation energy, as is any that lies above that, and the others keep Hartree–Fock's energies, which are often too deep. The rates depend strongly on those levels, so they're rougher than the peak. It's the total over all the ions that a collision gives, but leaves out excitation followed by autoionisation. Orbitals of like energies are listed together. Atoms beyond Ne have that basis uncontracted, and SBKJC core potentials, after Huo and Kim (Chem. Phys. Lett. 319, 576). Ionisation from those cores is left out.", "on_G₀W₀'s_levels": "The same sum, on ωB97X-D3(BJ)'s orbitals in that basis, with their binding energies from PySCF's G₀W₀ (density-fitted, by analytic continuation), and with no level moved. Each estimates a band of the photoelectron spectrum, without spin–orbit coupling, though beyond about 20 eV a real band often breaks up into satellites. Levels that DFT puts deeper than 40 eV only keep DFT's energies, and are marked so. A level's make-up is Löwdin's, in the free atoms' orbitals.", "dipole_and_polarisability": "ωB97M-V without its VV10 term, in PySCF, with all electrons in x2c-TZVPPall and diffuse functions. The polarisability is the electronic part alone, from the dipole in small static fields."}, "checks_against_measurements": ["On 1 measured peak cross section of a transition metal's compound, BEB on Hartree–Fock's levels is off by 0.30 Å² (2.0%), but that is too few to judge. BEB on G₀W₀'s levels is off by 9.7%.", "The rates, and the cross sections away from the peak, aren't checked.", "On 23 measured first photoelectron bands of transition metals' compounds (mostly closed shells), G₀W₀ is off by a mean of 0.25 eV (2.6%) and at most 0.7 eV, which passes the limit of 5% that was set beforehand. Their deeper levels aren't checked.", "On 16 measured polarisabilities (of hydrides, halides, three metallocenes and OsO4), ωB97M-V is off by a mean of 0.31 Å³ (3.6%), which passes the limit of 6% that was set beforehand, as do its trends. It had no case like this one, so this counts as unchecked."], "vertical_ionisation_energy_eV": {"ωB97M-V": 10.55, "PBE0-D3(BJ)": 9.93, "r²SCAN-D4": 9.52, "B2GP-PLYP-D3(BJ)": 10.62}, "Hartree–Fock_orbitals_[binding_eV,kinetic_eV,electrons]": [[11.6, 23.7, 8], [11.9, 21.8, 4], [12.3, 36.6, 2, "moved to the ionisation energy"], [12.4, 22.5, 4], [12.8, 25.4, 2], [15.2, 35.2, 4], [15.5, 29.5, 2], [16.3, 27.8, 4], [18.6, 31.1, 4], [19.1, 27.6, 2], [23.4, 38.7, 2], [26.5, 21.4, 4], [27.3, 36.6, 4], [28.0, 15.0, 2], [28.7, 24.4, 2], [30.0, 17.7, 4], [35.3, 45.9, 2], [49.4, 17.0, 2], [307.3, 435.9, 6], [425.4, 601.9, 2]], "BEB_cross_section_Å²": {"12 eV": 0.331, "15 eV": 3.27, "20 eV": 8.6, "30 eV": 16.0, "50 eV": 22.5, "70 eV": 23.8, "100 eV": 23.1, "200 eV": 18.2, "500 eV": 10.5, "1000 eV": 6.36}, "its_peak": {"eV": 74, "Å²": 23.9}, "BEB_rate_coefficient_for_Maxwellian_electrons_m³_per_s": {"kT = 2 eV": {"value": 4.3e-16, "with_the_methods'_highest_and_lowest_ionisation_energies": [4.3e-16, 5.1e-16]}, "kT = 3 eV": {"value": 4.2e-15, "with_the_methods'_highest_and_lowest_ionisation_energies": [4.1e-15, 4.5e-15]}, "kT = 5 eV": {"value": 3e-14, "with_the_methods'_highest_and_lowest_ionisation_energies": [3e-14, 3.1e-14]}, "kT = 10 eV": {"value": 1.6e-13, "with_the_methods'_highest_and_lowest_ionisation_energies": [1.6e-13, 1.7e-13]}}, "on_G₀W₀'s_levels": {"G₀W₀_levels_[binding_eV,kinetic_eV,electrons,make-up]": [[10.8, 23.9, 6, "96% Cl 3p"], [10.9, 26.8, 2, "80% Cl 3p"], [11.2, 22.0, 4, "89% Cl 3p"], [11.2, 35.9, 2, "38% N 2p, 31% Cl 3p"], [11.6, 22.5, 4, "83% Cl 3p"], [11.8, 24.7, 2, "81% Cl 3p"], [14.3, 35.3, 4, "51% C 2p, 29% H 1s"], [14.6, 30.2, 2, "58% C 2p, 40% H 1s"], [15.4, 28.5, 4, "60% C 2p, 34% H 1s"], [17.3, 32.1, 4, "49% C 2p, 23% H 1s"], [17.6, 27.4, 2, "48% C 2p, 22% N 2p"], [21.1, 39.6, 2, "36% H 1s, 24% C 2s"], [22.8, 19.0, 4, "75% Cl 3s"], [23.3, 14.9, 2, "87% Cl 3s"], [24.3, 37.8, 4, "46% C 2s, 29% H 1s"], [26.3, 25.3, 2, "93% La 5p"], [26.7, 20.2, 4, "77% La 5p"], [30.2, 46.2, 2, "43% N 2s, 24% C 2s"], [44.6, 17.2, 2, "98% La 5s", "DFT's"], [281.3, 435.5, 6, "99% C 1s", "DFT's"], [394.3, 601.4, 2, "100% N 1s", "DFT's"]], "BEB_cross_section_Å²": {"12 eV": 0.959, "15 eV": 4.56, "20 eV": 10.6, "30 eV": 19.0, "50 eV": 25.8, "70 eV": 27.0, "100 eV": 25.9, "200 eV": 20.1, "500 eV": 11.6, "1000 eV": 6.94}, "its_peak": {"eV": 70, "Å²": 27.0}, "BEB_rate_coefficient_for_Maxwellian_electrons_m³_per_s": {"kT = 2 eV": 6.5e-16, "kT = 3 eV": 5.7e-15, "kT = 5 eV": 3.8e-14, "kT = 10 eV": 1.9e-13}, "agreement": "Its first level, at 10.82 eV, is 2% above ωB97M-V's vertical ionisation energy without its spin–orbit shift. Its peak is 13% above that on Hartree–Fock's levels, and its rate at kT = 3 eV is 36% above theirs."}, "in_ωB97M-V": {"dipole_moment_D": 4.54, "mean_polarisability_Å³": 19.8}, "atoms_in_ωB97X-D3(BJ)_Å": "La 0.000 0.000 0.000; Cl 0.555 1.285 -2.226; Cl -1.364 -2.247 -0.097; Cl 0.473 1.144 2.320; C 3.303 -0.194 0.100; N 2.243 -1.211 0.009; C 2.337 -1.971 -1.248; C 2.259 -2.106 1.178; H 4.304 -0.662 0.099; H 3.228 0.490 -0.759; H 3.178 0.383 1.028; H 2.279 -1.277 -2.100; H 3.289 -2.530 -1.304; H 1.501 -2.683 -1.309; H 3.211 -2.664 1.237; H 1.428 -2.823 1.101; H 2.135 -1.512 2.096", "run_times": ["ωB97X-D3(BJ) relaxations of a neutral species, with its vibrations, and its single points in four functionals and with spin–orbit coupling, and its ions at that structure, its Hartree–Fock orbitals and its dipole in small fields, in PySCF (17 atoms): 3,266 s on 8 vCPUs (AMD EPYC).", "ωB97X-D3(BJ) single points of a neutral and its cation, with the neutral's Hartree–Fock orbitals and G0W0 levels, in PySCF (17 atoms): 268 s on 8 vCPUs (AMD EPYC)."]}